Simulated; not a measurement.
{"title": "The residual resistivity of amorphous Sc2Al", "composition, at.%": {"Sc": 66.7, "Al": 33.3}, "the perfect crystal": "Sc2Al (space group P6_3/mmc), P6_3/mmc (194)", "series": ["The residual resistivity of amorphous Sc–Al", "The residual resistivity of Sc2Al (space group P6_3/mmc) as it loses its order", "The residual resistivity of amorphous aluminides"], "method": "The Kubo–Greenwood formula, summed by our own script on the levels and velocities of plane-wave PAW DFT in VASP 6.6.1, in r²SCAN, PBEsol and LDA, all on structures that PBEsol relaxed at 400 eV on 2×2×2 k-points. Each method has one self-consistent run on each cell, on 8 other inequivalent k-points, at 400 eV, with a Gaussian smearing of 0.1 eV and the PBE PAW datasets Al and Sc_sv. The runs have no spin, and no moments were tried. The perfect crystal was run without spin, though r²SCAN gives it moments in some of our other runs. A periodic cell conducts perfectly by itself, so each one's conductivity, as a mean over directions, was summed with an added scattering rate η of 0.1 to 0.5 eV (a Lorentzian's half width), and fitted to 1/(ρ + aη) + cη. The result is the cells' mean ρ, and the extrapolation is our own. The atoms are at rest, so it leaves out phonons, as well as grain boundaries, surfaces, spin–orbit coupling and localisation beyond the cell.", "structures found by": "Three glasses of 141 atoms in a cube were quenched on the learned potential PET-MAD-XS, which has no spin, with every mass set to 40 u. Each random packing was held at 3200 K for 4 ps, cooled to 960 K at a fixed volume, in 20 ps, and then further at zero pressure. The learned potential PET-MAD relaxed its atoms, and PBEsol then relaxed those and its volume. That is a far faster quench than any real one, and a deposited film may be less dense, differently ordered, partly crystalline or of several phases.", "our tests": "We haven't tested the size of the glass's cell, or the speed of its quench.", "lab check": "This method missed its lab check on glasses. r²SCAN (or PBEsol, for one with moments) was off by a factor of 1.5 on average, where our limit for passing is 1.35, against the measured resistivities of 14 amorphous alloys of transition metals with Si, Al or N. It was too low for 12 of them, and sevenfold too low for the richest in Si. It also put two of Ti with Si in the wrong order, among three pairs that differ only in composition. All were of two elements, only one had N, and none had Cu, Ru, Rh, Ir, B, C, O or two transition metals.", "results": {"r²SCAN": {"the residual resistivity, in µΩ·cm": 209, "the same from each cell alone, µΩ·cm": [212, 209, 205], "the same from η of 0.2 to 0.6 eV, µΩ·cm": 208, "states at the Fermi level, per eV and atom": 1.0, "energy over the perfect crystal, eV per atom": 0.171}, "PBEsol": {"the residual resistivity, in µΩ·cm": 197, "the same from each cell alone, µΩ·cm": [200, 199, 194], "the same from η of 0.2 to 0.6 eV, µΩ·cm": 197, "states at the Fermi level, per eV and atom": 1.2, "the perfect crystal's states there": 1.3, "energy over the perfect crystal, eV per atom": 0.162}, "LDA": {"the residual resistivity, in µΩ·cm": 196, "the same from each cell alone, µΩ·cm": [198, 198, 192], "the same from η of 0.2 to 0.6 eV, µΩ·cm": 196, "states at the Fermi level, per eV and atom": 1.2, "the perfect crystal's states there": 1.4, "energy over the perfect crystal, eV per atom": 0.164}}, "the methods' range, as % of their mean": 6, "each element's rough share of the states at the Fermi level within the atoms' spheres, in r²SCAN, %": {"Sc": 96, "Al": 4}, "the relaxed cells, in PBEsol": {"density, g/cm³": 3.03, "the perfect crystal's density, g/cm³": 3.13, "swelling over the perfect crystal with as many atoms, % by volume (unsure by 0.5 points or more)": 3.2, "shortest and typical distance from an atom of the first element to the nearest of the second, Å": {"Al–Al": [2.5, 2.73], "Al–Sc": [2.66, 2.81], "Sc–Sc": [2.7, 3.03]}}, "the first cell": {"vectors, Å": [[14.46, 0.0, 0.0], [0.0, 14.46, 0.0], [0.0, 0.0, 14.46]], "atoms, Å": [["Al", 2.42, 6.17, 8.15], ["Al", 1.41, 8.2, 11.11], ["Al", 11.24, 3.19, 1.09], ["Al", 8.5, 10.07, 1.07], ["Al", 2.61, 5.59, 5.49], ["Al", 10.03, 13.13, 8.36], ["Al", 0.01, 5.52, 1.44], ["Al", 2.87, 7.68, 13.32], ["Al", 3.98, 0.83, 6.46], ["Al", 12.42, 4.32, 8.72], ["Al", 7.46, 12.23, 8.65], ["Al", 11.08, 8.72, 6.64], ["Al", 7.1, 8.13, 5.4], ["Al", 11.86, 7.92, 4.12], ["Al", 14.06, 11.37, 7.38], ["Al", 13.42, 1.21, 12.3], ["Al", 9.5, 11.72, 10.63], ["Al", 5.58, 12.24, 12.06], ["Al", 8.07, 0.73, 13.45], ["Al", 1.84, 2.4, 1.68], ["Al", 13.26, 8.26, 11.1], ["Al", 8.26, 2.67, 8.71], ["Al", 9.44, 5.46, 1.76], ["Al", 5.35, 8.01, 12.1], ["Al", 12.14, 8.65, 13.78], ["Al", 3.75, 1.45, 0.09], ["Al", 1.98, 11.67, 14.05], ["Al", 9.64, 9.08, 10.13], ["Al", 2.92, 13.23, 4.99], ["Al", 4.8, 4.71, 4.6], ["Al", 1.71, 2.15, 7.41], ["Al", 2.53, 12.36, 2.39], ["Al", 10.75, 7.08, 12.03], ["Al", 5.57, 13.64, 9.77], ["Al", 4.11, 11.49, 9.51], ["Al", 1.85, 7.38, 1.32], ["Al", 7.03, 5.08, 0.8], ["Al", 6.88, 10.78, 4.79], ["Al", 5.85, 7.77, 9.41], ["Al", 12.11, 10.4, 3.25], ["Al", 0.39, 14.02, 10.45], ["Al", 0.87, 4.05, 11.86], ["Al", 4.48, 3.34, 11.64], ["Al", 1.48, 9.37, 3.4], ["Al", 12.1, 3.95, 5.19], ["Al", 12.97, 14.19, 5.35], ["Al", 5.85, 11.6, 1.95], ["Sc", 2.53, 2.65, 4.72], ["Sc", 5.09, 12.72, 7.01], ["Sc", 4.34, 13.05, 0.06], ["Sc", 5.96, 10.0, 13.98], ["Sc", 2.13, 8.29, 6.08], ["Sc", 8.53, 0.64, 3.98], ["Sc", 1.39, 14.34, 0.37], ["Sc", 8.32, 7.05, 7.95], ["Sc", 9.47, 9.62, 4.34], ["Sc", 10.47, 13.34, 13.07], ["Sc", 11.91, 13.12, 2.97], ["Sc", 3.39, 9.75, 1.24], ["Sc", 6.51, 0.33, 1.52], ["Sc", 4.78, 6.77, 0.75], ["Sc", 0.47, 0.18, 3.3], ["Sc", 11.6, 1.6, 3.55], ["Sc", 14.21, 2.24, 9.72], ["Sc", 5.88, 2.08, 4.68], ["Sc", 6.1, 2.71, 13.94], ["Sc", 2.9, 0.18, 9.13], ["Sc", 7.72, 12.42, 14.06], ["Sc", 3.43, 6.06, 10.97], ["Sc", 9.38, 9.76, 12.89], ["Sc", 0.6, 11.09, 10.26], ["Sc", 2.37, 11.22, 7.16], ["Sc", 0.11, 5.86, 9.84], ["Sc", 11.9, 5.88, 0.07], ["Sc", 0.42, 4.51, 6.82], ["Sc", 0.16, 6.47, 13.2], ["Sc", 10.32, 0.99, 6.49], ["Sc", 7.06, 5.89, 3.48], ["Sc", 2.84, 13.04, 11.7], ["Sc", 11.44, 11.71, 5.93], ["Sc", 14.06, 3.23, 14.31], ["Sc", 5.45, 1.95, 9.33], ["Sc", 4.03, 7.51, 3.74], ["Sc", 10.89, 1.87, 9.6], ["Sc", 11.82, 10.51, 8.82], ["Sc", 11.46, 7.13, 9.12], ["Sc", 6.57, 8.86, 2.61], ["Sc", 7.75, 2.82, 11.46], ["Sc", 9.33, 3.58, 4.12], ["Sc", 3.66, 0.53, 2.82], ["Sc", 10.12, 4.17, 7.14], ["Sc", 5.58, 9.83, 7.32], ["Sc", 9.69, 4.81, 10.06], ["Sc", 12.04, 10.72, 11.86], ["Sc", 12.82, 13.83, 8.15], ["Sc", 6.86, 10.18, 10.67], ["Sc", 9.25, 4.84, 13.3], ["Sc", 7.14, 4.38, 6.38], ["Sc", 2.03, 1.49, 12.09], ["Sc", 12.6, 6.38, 6.49], ["Sc", 5.28, 0.59, 12.18], ["Sc", 6.12, 5.36, 12.67], ["Sc", 0.25, 6.57, 4.14], ["Sc", 14.18, 3.32, 3.37], ["Sc", 8.26, 14.37, 10.59], ["Sc", 0.39, 9.56, 13.42], ["Sc", 2.53, 3.56, 9.63], ["Sc", 5.07, 3.42, 2.05], ["Sc", 7.87, 7.52, 14.3], ["Sc", 9.84, 0.25, 1.22], ["Sc", 3.43, 10.13, 12.0], ["Sc", 13.59, 8.35, 1.77], ["Sc", 11.21, 11.12, 0.6], ["Sc", 12.36, 4.46, 11.72], ["Sc", 5.87, 13.39, 4.22], ["Sc", 7.16, 0.57, 7.23], ["Sc", 12.72, 0.49, 0.59], ["Sc", 8.47, 12.73, 5.97], ["Sc", 10.41, 8.12, 1.7], ["Sc", 4.0, 10.62, 4.38], ["Sc", 9.62, 6.52, 5.08], ["Sc", 8.78, 10.07, 7.49], ["Sc", 4.15, 3.68, 7.12], ["Sc", 13.76, 9.33, 5.41], ["Sc", 10.71, 1.97, 12.92], ["Sc", 2.54, 4.96, 2.68], ["Sc", 14.44, 8.5, 8.34], ["Sc", 2.85, 4.37, 13.98], ["Sc", 3.21, 8.78, 9.05], ["Sc", 8.76, 12.22, 2.85], ["Sc", 11.95, 5.42, 2.92], ["Sc", 13.96, 12.78, 12.97], ["Sc", 8.39, 2.75, 1.34], ["Sc", 14.3, 11.54, 1.49], ["Sc", 0.34, 11.92, 4.61], ["Sc", 11.93, 13.6, 10.69], ["Sc", 6.28, 4.92, 9.43], ["Sc", 13.24, 2.06, 6.83], ["Sc", 0.98, 14.02, 6.78], ["Sc", 7.97, 7.12, 11.17], ["Sc", 5.0, 6.75, 6.87]]}, "run_times": ["melting and quenching, on the learned potential PET-MAD-XS, 3 runs (141 atoms): 625 to 1,318 s each on 4 vCPUs (AMD EPYC, Intel Xeon).", "relaxations with the learned potential PET-MAD, and not DFT, 4 runs (141 to 204 atoms): 27 to 35 s each on 4 vCPUs (AMD EPYC, Intel Xeon).", "PBEsol relaxation, in VASP, 7 runs (141 to 204 atoms): 428 to 5,902 s each on 32 vCPUs (AMD EPYC, Intel Xeon).", "r²SCAN single point with optical matrix elements, in VASP, 6 runs (141 to 204 atoms): 2,291 to 9,525 s each on 32 vCPUs (AMD EPYC).", "PBEsol single point with optical matrix elements, in VASP, 6 runs (141 to 204 atoms): 1,233 to 4,736 s each on 32 vCPUs (AMD EPYC).", "LDA single point with optical matrix elements, in VASP, 6 runs (141 to 204 atoms): 1,522 to 5,277 s each on 32 vCPUs (AMD EPYC, Intel Xeon)."]}